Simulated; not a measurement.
{"formula": "ZrTi2AuO", "space_group": "P4/mmm", "property": "orbital make-up of the electronic states", "method": {"name": "r²SCAN, with Löwdin's projections of the states", "program": "our DFT code", "known_error": "In our tests on 61 crystals, our DFT code and VASP agreed within 0.05 eV on a centre and 1 point on a share nine times in ten, but another choice of orbitals often changes a share by 10 to 60% of itself, and typically moves a centre by 0.1 eV, or by 0.3 for an early metal's d and 0.7 for a metal's p."}, "notes": ["Our DFT code projects the states on free atoms' orbitals, made orthogonal by Löwdin's method, and our own script averages over energy, so counts and shares are approximate.", "A shell's centre is the mean energy of the middle 80% of its filled states, over all its element's atoms, and its marks are the means around their 10% and 90% points. Its count includes its share of the bonds, so a formally empty shell has one too.", "What a shell has below the lowest energy that is counted, as in the 2s bands of N, O and F, is left out, so its count can be short.", "Energies are from the Fermi level, and states are counted down to −12 eV. A shell may have gaps between its marks, so its centre is a mean and needn't be a level. Weight in a distant band can pull a mark far out, and the centre too.", "Densities of states are of both spins, and are converged to about 5%, except beside narrow peaks and in dips. Those at the Fermi level are averaged over about 0.1 eV, so beside a steep edge they take in its tail.", "The rest of the states lies in shells that aren't named, such as most elements' outer s, or in no orbital, as between the atoms. Most metals' empty p shells aren't projected on, so their neighbours' counts and shares take in part of that weight.", "These states are calculated without spin–orbit coupling, which would split Au 5d.", "The remaining notes are on the crystal's structure and ground state.", "r²SCAN can give a metal moments that are too large, or that the real one lacks, and can choose the wrong order."], "caution": "The crystal's structure or ground state is in some doubt; see the notes after the results.", "values": {"filled_shells": {"Zr 4d": {"electrons_per_atom": 3.0, "centre_eV": -2.6, "lower_mark_eV": -7.1, "upper_mark_eV": -0.6}, "Ti 3d": {"electrons_per_atom": 2.8, "centre_eV": -1.72, "lower_mark_eV": -6.6, "upper_mark_eV": -0.3}, "Au 5d": {"electrons_per_atom": 9.5, "centre_eV": -5.28, "lower_mark_eV": -5.7, "upper_mark_eV": -4.5}, "O 2p": {"electrons_per_atom": 4.9, "centre_eV": -7.89, "lower_mark_eV": -8.7, "upper_mark_eV": -6.7}}, "states_at_the_fermi_level_per_eV_per_atom": 0.4, "mean_states_per_eV_per_atom_in_ranges_from_the_fermi_level": {"−1.5 to 0 eV": 0.78, "−0.3 to 0 eV": 0.53, "0 to 0.3 eV": 0.49, "0 to 1.5 eV": 0.84}, "shares_at_the_fermi_level_percent": {"Ti 3d": 67, "Zr 4d": 20, "Au 5d": 3, "O 2p": 1, "the rest": 8}, "states_at_the_fermi_level_per_eV_per_atom_of_its_element": {"Zr 4d": 0.41, "Ti 3d": 0.68, "Au 5d": 0.067, "O 2p": 0.03}}, "structure": {"cell": {"a": 4.141, "c": 4.448}, "sites": [["Zr", "1a", 0, 0, 0], ["Ti", "2e", 0, 0.5, 0.5], ["Au", "1c", 0.5, 0.5, 0], ["O", "1b", 0, 0, 0.5]], "relaxed_in": "r²SCAN", "starting_structure": "a calculated one from the Alexandria database"}, "ground_state": {"method": "r²SCAN", "program": "our DFT code", "energy_above_hull_meV_per_atom": 31, "magnetic_order": "antiferromagnetic"}, "notes_on_the_results": {"notes": ["Within 1.5 eV of the Fermi level the density of states, per eV and atom and averaged over about 0.1 eV, is highest (1.13) at +1.20 eV. Within 1.5 eV of the Fermi level it is lowest (0.40) at the Fermi level.", "The remaining notes are on the crystal's structure and ground state.", "In its magnetic order, a distortion shifts atoms by up to 0.04 Å, which is averaged out in the structure that is given."]}, "run_times": {"this_property": ["Our DFT code, r²SCAN single point with density of states (20 atoms, 6×6×6 k-mesh, 11×11×11 k-mesh for the density of states, spin-polarised): 48 s on 16 vCPUs (AMD EPYC)."]}}